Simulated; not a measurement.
{"formula": "Sr5CaAu6", "space_group": "Immm", "property": "electric field gradients and quadrupole couplings", "method": {"name": "r²SCAN", "program": "dft", "known_error": "These runs use's own PAW data, which differ from the ground state's."}, "notes": ["The gradients are for atoms at rest. Vzz is the tensor's principal value of largest size. A coupling is the size of eQVzz/h, for the isotope's tabulated quadrupole moment Q (Stone, IAEA, INDC(NDS)-0833, 2021). A site's number counts its element's sites in the structure's order.", "Spin–orbit coupling is left out, which can move the gradients at and beside Au. In our tests it moved some heavy elements' by next to nothing, and Bi's in Bi₂Se₃ by over half."], "caution": "Some of these results are doubtful; see the notes after them.", "values": {"sites": {"Sr1": {"Vzz_1e21_V_per_m2": -2.06, "asymmetry": 0.24, "isotope": "87Sr", "quadrupole_coupling_size_MHz": 15.2, "highest_NQR_line_MHz": 2.52}, "Sr2": {"Vzz_1e21_V_per_m2": 1.33, "asymmetry": 0.22, "isotope": "87Sr", "quadrupole_coupling_size_MHz": 9.78, "highest_NQR_line_MHz": 1.62}, "Sr3": {"Vzz_1e21_V_per_m2": null}, "Ca": {"Vzz_1e21_V_per_m2": null}, "Au1": {"Vzz_1e21_V_per_m2": -5.45, "asymmetry": 0.76, "Vzz_axis": "along a", "isotope": "197Au", "quadrupole_coupling_size_MHz": 72.1, "highest_NQR_line_MHz": 39.4}, "Au2": {"Vzz_1e21_V_per_m2": -3.55, "asymmetry": 0.21, "Vzz_axis": "along its bonds to Ca and Sr", "isotope": "197Au", "quadrupole_coupling_size_MHz": 46.9, "highest_NQR_line_MHz": 23.6}}}, "structure": {"cell": {"a": 5.353, "b": 7.517, "c": 16.034}, "sites": [["Sr", "2a", 0, 0, 0], ["Sr", "4i", 0, 0, 0.332], ["Sr", "4j", 0.5, 0, 0.1647], ["Ca", "2d", 0.5, 0, 0.5], ["Au", "4h", 0, 0.2348, 0.5], ["Au", "8l", 0, 0.258, 0.1623]], "relaxed_in": "r²SCAN", "starting_structure": "a calculated one from the Alexandria database"}, "ground_state": {"method": "r²SCAN", "program": "dft", "energy_above_hull_meV_per_atom": 63, "magnetic_order": "none"}, "notes_on_the_results": {"notes": ["In 10²¹ V/m², Vzz comes out as −0.07 (asymmetry 0.11) at Sr3 and +0.24 (asymmetry 0.02) at Ca. That isn't given as a value, since it changes much with the k-points.", "At Au1, a coarser mesh of k-points changes the gradient by 12%.", "At Au2, a coarser mesh of k-points changes the gradient by 17%.", "By Löwdin's projections in the DFT code, Au1's d orbitals hold 9.71 electrons, and dxy + dx²−y² − (dxz + dyz)/2 − dz² is 0.00, with z along the axis of Vzz; Au2's d orbitals hold 9.71 electrons, and dxy + dx²−y² − (dxz + dyz)/2 − dz² is 0.00, with z along the axis of Vzz. These counts move charge from anions to cations, so they compare only between sites with like neighbours, and to about 0.03 electron. A positive imbalance makes Vzz more positive, but uneven p orbitals, which aren't counted, often outweigh it.", "The gradient at Au1 and Au2 is less sure than the known error says. Those of linear gold(I) were 11 to 38% too small, and those of square-planar gold(III) up to 1.9 mm/s off, most of all where the measured one is near zero.", "At Sr1 and Sr2, a coarser mesh of k-points may change the gradient by up to a quarter, or by 0.04 × 10²¹ V/m² where it is small."]}, "run_times": {"this_property": ["r²SCAN single point with electric field gradients (12 atoms, 576 k-points): 1.8 min on 4 vCPUs (Intel Xeon).", "r²SCAN single point with electric field gradients on a coarser k-mesh as a check (12 atoms, 320 k-points): 67 s on 4 vCPUs (Intel Xeon).", "r²SCAN single point (12 atoms, 320 k-points): 17 s on 16 vCPUs (AMD EPYC).", "Together these used 16 vCPU-minutes."]}}